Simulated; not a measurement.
{"material": "amorphous SiO₂/largely crystalline HfO₂ with an oxide layer of 75% Al and 25% Ce", "family": "dipole layers between amorphous silica and largely crystalline hafnia", "design": {"dopant": "Al", "codopant": "Ce", "share": 25}, "added_cations_1e14_per_cm2": {"Al": 5.44, "Ce": 1.81}, "method": "Learned potentials made this structure. NEP89 quenched the two films, and PET-MAD relaxed them, and then, with every mass set to 25 u, melted the middle of the stack at 5000 K, held it at 3200 K for 4.5 ps, cooled it to 1400 K in 9 ps and then to 100 K, and relaxed it. r²SCAN at 500 eV (PAW, Γ point, dipole correction) then relaxed it for up to 12 steps, towards 0.12 eV/Å. Atoms tagged 0 stayed where the potentials put them, and those tagged 2 moved as one body. The undoped stacks' and crystalline oxides' values were calculated beforehand in the DFT code, with the same PAW files. A threshold shift is the vacuum step of a blank, which is the same stack with a layer of HfO₂, less this stack's.", "check_against_measurements": "This method missed its check: for six elements, differences between mean shifts were 0.32 V off, where 0.25 was allowed and predicting no change gives 0.44. That supports a large change's direction, and not its size. The other quantities are unchecked. Measured with Al alone, in other stacks: +40 mV for each 10¹⁴/cm² (Suarez-Segovia et al., IEEE Electron Device Letters), and +0.12 V for 0.56 nm of its oxide (Zheng et al., IEEE Transactions on Electron Devices, 2022). No measured shift was compared for Ce.", "limits": "There is no silicon channel, gate metal or fixed charge, and the layer was put at the interface by hand. The potentials have no explicit long-range electrostatics. PET-MAD's energies favour large dipoles more than r²SCAN's do, so it probably exaggerates differences between layers. The slab's free faces can set its gap. The melt's height is fixed by an assumed volume for each oxide, which the added thickness mostly repeats.", "note": "This is one small glass. Its step scatters from glass to glass by 0.6 to 1.2 V, depending on the layer, so only the mean of many is a prediction. A state's shares are as the DFT code divides it among the atoms, and another division would give other shares.", "zero_of_the_shifts": "The blank only adds HfO₂ to HfO₂, which should shift nothing, yet its vacuum step lies 0.26 ± 0.05 V from that of the stack with no layer, for an unknown cause. So the zero of these shifts is unsure by about that much, and those from the blank were mostly more negative than the measured ones. This layer's mean shift is negative from the blank and positive from the stack with no layer, so the calculation doesn't show which way it moves a threshold.", "threshold_shift_of_all_cells_V": {"mean": -0.021, "standard_error": 0.073, "cells": 122, "mean_from_the_stack_with_no_layer": 0.248}, "r2SCAN": {"vacuum_step_hafnia_less_silica_eV": -1.119, "slab_gap_eV": 2.178, "highest_filled_state_shares": {"Si": 0.0, "O": 0.94, "Hf": 0.02, "Al": 0.02, "Ce": 0.02}, "lowest_empty_state_shares": {"Si": 0.0, "O": 0.03, "Hf": 0.0, "Al": 0.0, "Ce": 0.96}, "threshold_shift_V": -0.36, "largest_force_left_eV_per_angstrom": 0.076, "dopants": {"Al": {"effective_coordination_number": 3.77, "oxygen_bond_angstrom": 1.752, "share_of_its_oxygens_on_Si": 0.37, "share_of_its_oxygens_on_Hf": 0.47}, "Ce": {"effective_coordination_number": 4.5, "oxygen_bond_angstrom": 2.21, "share_of_its_oxygens_on_Si": 0.0, "share_of_its_oxygens_on_Hf": 0.8}}, "Si_O_Si_bridges": 45, "oxygens_on_one_Si": 6, "O_O_bonds": 0}, "structure_from_the_learned_potentials": {"cell_angstrom": [10.5, 10.5, 29.0], "elements": "Si O Si O O O O O O Si O O Si O O O Si O O O Si O O O Si O O O O O Si O Si Si Si Si Si Si O O O O O Si Si O O O Si O O Si O Si Si O O Si O Si O O O O Si O O O O O Si O O Hf O O O O O O O O Hf Hf O Hf O O Hf O O O O O O O O O Hf Hf Hf Hf Hf Hf Hf O Hf O O O O O Hf Hf Hf Hf O O O Hf O O O Hf O O O Hf O O O O O Hf Hf O O O O Hf O Hf O O O O O Al O Al O Ce O Al O Al O Al O Al O O O O Ce", "tags": "001010011000010001111111000001010000111000110110110101100110010001101110211221221112112121212112221212111221111211212211222211222212122112121221111111111111111111111", "positions_angstrom": [[4.132, 8.754, 6.052], [2.688, 8.373, 5.35], [9.752, 9.315, 13.682], [7.721, 10.191, 6.413], [8.716, 8.713, 12.543], [3.812, 10.216, 6.659], [1.936, 1.716, 6.17], [3.979, 2.758, 10.356], [4.004, 8.722, 12.431], [5.612, 3.394, 6.763], [0.353, 2.418, 8.26], [10.269, 0.332, 6.766], [8.254, 7.881, 8.587], [9.389, 3.08, 10.385], [8.756, 3.938, 8.022], [3.432, 5.638, 8.47], [9.342, 2.672, 8.853], [1.822, 1.281, 11.066], [2.102, 6.756, 12.282], [6.407, 2.002, 10.622], [3.543, 7.31, 11.766], [6.046, 4.576, 10.626], [8.894, 3.889, 12.879], [0.817, 4.428, 11.725], [0.407, 1.832, 6.722], [3.043, 1.366, 8.439], [9.001, 9.326, 8.57], [4.945, 4.82, 6.34], [0.233, 7.231, 5.671], [1.274, 6.229, 9.882], [9.237, 6.753, 6.11], [3.411, 7.682, 10.173], [8.638, 3.799, 6.395], [2.546, 6.866, 9.095], [3.883, 5.871, 6.915], [1.753, 7.31, 6.197], [0.907, 6.035, 11.439], [6.435, 0.992, 11.893], [3.895, 10.496, 10.413], [9.83, 2.774, 5.894], [2.514, 5.866, 6.02], [5.71, 3.415, 8.368], [10.327, 2.01, 12.535], [1.157, 0.994, 12.55], [7.04, 8.724, 6.194], [4.962, 0.766, 12.736], [0.509, 10.024, 12.831], [8.46, 1.379, 8.375], [5.514, 3.2, 9.967], [9.106, 0.02, 14.581], [4.424, 7.41, 6.94], [8.501, 7.348, 11.687], [5.634, 8.903, 5.389], [6.061, 5.38, 12.029], [10.005, 3.509, 11.805], [9.16, 6.843, 7.733], [8.917, 5.226, 5.682], [3.135, 1.386, 10.062], [8.087, 7.492, 10.123], [3.354, 1.25, 6.871], [6.888, 8.104, 7.715], [9.94, 6.594, 11.767], [7.098, 3.296, 6.098], [4.581, 2.198, 6.359], [8.854, 0.055, 7.525], [2.027, 1.53, 13.768], [6.293, 9.936, 11.308], [1.863, 7.658, 7.817], [7.299, 6.421, 12.26], [4.684, 6.234, 12.014], [4.694, 9.976, 11.708], [8.114, 7.74, 5.447], [9.166, 1.563, 23.596], [6.779, 1.602, 18.291], [1.882, 6.639, 15.694], [6.357, 1.56, 23.646], [9.166, 5.065, 23.594], [0.09, 8.542, 19.836], [1.427, 3.312, 21.834], [3.922, 8.561, 23.597], [3.217, 1.4, 16.287], [0.165, 1.793, 19.362], [1.558, 8.583, 18.45], [10.461, 10.31, 23.223], [5.679, 3.299, 18.004], [4.199, 3.32, 19.57], [3.917, 1.568, 23.592], [8.069, 5.061, 19.965], [7.794, 1.562, 22.123], [7.553, 1.34, 12.918], [3.958, 6.811, 21.637], [0.536, 10.25, 17.97], [9.172, 8.564, 23.597], [10.022, 5.24, 15.956], [2.799, 3.264, 18.165], [3.914, 5.065, 23.598], [6.356, 5.061, 23.647], [3.952, 3.319, 21.637], [6.756, 5.033, 18.294], [5.211, 6.812, 23.223], [6.562, 8.331, 18.142], [2.545, 5.063, 22.121], [9.516, 3.406, 19.575], [9.454, 6.847, 19.346], [4.092, 6.646, 19.575], [6.677, 3.312, 21.833], [10.464, 6.812, 23.218], [8.369, 3.445, 17.864], [5.673, 8.567, 16.297], [8.105, 1.581, 19.924], [5.39, 5.03, 19.817], [9.203, 3.311, 21.639], [3.839, 7.321, 16.099], [1.848, 1.38, 18.053], [7.794, 5.062, 22.123], [4.307, 10.27, 19.614], [9.206, 10.31, 21.639], [1.107, 5.063, 23.644], [0.03, 5.055, 19.092], [9.507, 10.398, 19.386], [1.106, 1.561, 23.65], [6.363, 8.564, 23.648], [6.68, 10.311, 21.831], [5.206, 3.312, 23.221], [8.851, 2.495, 15.312], [8.079, 8.776, 19.65], [6.682, 6.813, 21.836], [5.214, 10.31, 23.221], [1.43, 10.312, 21.835], [3.956, 10.309, 21.64], [2.81, 8.519, 20.062], [9.206, 6.814, 21.637], [6.637, 1.21, 16.125], [2.549, 8.563, 22.123], [2.543, 1.563, 22.124], [2.84, 1.421, 19.946], [5.351, 1.574, 19.808], [1.433, 6.814, 21.829], [2.864, 5.071, 20.041], [10.457, 3.311, 23.223], [7.142, 4.781, 16.059], [7.798, 8.562, 22.124], [1.113, 8.561, 23.646], [5.307, 8.384, 19.69], [2.88, 6.998, 17.951], [3.079, 10.064, 18.026], [0.096, 7.359, 17.581], [8.762, 4.044, 16.169], [4.722, 6.056, 14.991], [5.962, 4.952, 14.84], [5.386, 6.562, 17.831], [1.632, 4.758, 17.06], [6.087, 4.344, 13.26], [8.801, 2.263, 13.586], [10.132, 8.111, 14.667], [2.126, 2.36, 15.287], [0.864, 2.463, 16.588], [8.372, 0.844, 15.933], [7.948, 6.768, 18.002], [0.142, 6.943, 15.81], [8.488, 0.36, 17.639], [2.585, 4.029, 15.423], [5.812, 10.317, 18.153], [3.333, 9.056, 15.309], [4.726, 10.496, 15.778]]}, "structure_after_r2SCAN": {"cell_angstrom": [10.5, 10.5, 29.0], "elements": "Si O Si O O O O O O Si O O Si O O O Si O O O Si O O O Si O O O O O Si O Si Si Si Si Si Si O O O O O Si Si O O O Si O O Si O Si Si O O Si O Si O O O O Si O O O O O Si O O Hf O O O O O O O O Hf Hf O Hf O O Hf O O O O O O O O O Hf Hf Hf Hf Hf Hf Hf O Hf O O O O O Hf Hf Hf Hf O O O Hf O O O Hf O O O Hf O O O O O Hf Hf O O O O Hf O Hf O O O O O Al O Al O Ce O Al O Al O Al O Al O O O O Ce", "tags": "001010011000010001111111000001010000111000110110110101100110010001101110211221221112112121212112221212111221111211212211222211222212122112121221111111111111111111111", "positions_angstrom": [[4.132, 8.754, 6.052], [2.688, 8.373, 5.35], [9.899, 9.297, 13.577], [7.721, 10.191, 6.413], [8.77, 8.697, 12.526], [3.812, 10.216, 6.659], [1.936, 1.716, 6.17], [4.021, 2.773, 10.359], [4.129, 8.697, 12.38], [5.612, 3.394, 6.763], [0.353, 2.418, 8.26], [10.269, 0.332, 6.766], [8.254, 7.881, 8.587], [9.411, 3.115, 10.371], [8.756, 3.938, 8.022], [3.432, 5.638, 8.47], [9.342, 2.672, 8.853], [1.818, 1.336, 10.962], [2.112, 6.821, 12.263], [6.461, 2.043, 10.619], [3.58, 7.306, 11.744], [6.071, 4.615, 10.592], [8.964, 3.944, 12.835], [0.895, 4.454, 11.706], [0.407, 1.832, 6.722], [3.043, 1.366, 8.439], [9.001, 9.326, 8.57], [4.945, 4.82, 6.34], [0.233, 7.231, 5.671], [1.266, 6.261, 9.876], [9.237, 6.753, 6.11], [3.444, 7.672, 10.152], [8.638, 3.799, 6.395], [2.546, 6.866, 9.095], [3.883, 5.871, 6.915], [1.753, 7.31, 6.197], [0.93, 6.065, 11.436], [6.533, 1.003, 11.858], [3.926, 10.536, 10.452], [9.83, 2.774, 5.894], [2.514, 5.866, 6.02], [5.71, 3.415, 8.368], [10.392, 2.049, 12.472], [1.207, 1.02, 12.449], [7.04, 8.724, 6.194], [5.092, 0.748, 12.746], [0.573, 10.038, 12.654], [8.46, 1.379, 8.375], [5.546, 3.224, 9.965], [9.281, -0.031, 14.515], [4.424, 7.41, 6.94], [8.511, 7.334, 11.681], [5.634, 8.903, 5.389], [6.069, 5.373, 12.019], [10.074, 3.553, 11.762], [9.16, 6.843, 7.733], [8.917, 5.226, 5.682], [3.172, 1.414, 10.047], [8.092, 7.481, 10.12], [3.354, 1.25, 6.871], [6.888, 8.104, 7.715], [9.938, 6.558, 11.746], [7.098, 3.296, 6.098], [4.581, 2.198, 6.359], [8.854, 0.055, 7.525], [2.116, 1.52, 13.645], [6.368, 9.967, 11.231], [1.863, 7.658, 7.817], [7.282, 6.448, 12.272], [4.658, 6.171, 12.024], [4.782, 9.983, 11.69], [8.114, 7.74, 5.447], [9.641, 1.681, 23.44], [7.204, 1.733, 18.186], [2.294, 6.754, 15.544], [6.832, 1.679, 23.491], [9.642, 5.184, 23.438], [0.551, 8.643, 19.692], [1.902, 3.43, 21.679], [4.397, 8.68, 23.442], [3.521, 1.47, 16.067], [0.613, 1.904, 19.22], [1.994, 8.699, 18.295], [10.936, 10.428, 23.067], [6.113, 3.434, 17.862], [4.637, 3.456, 19.409], [4.392, 1.686, 23.436], [8.536, 5.178, 19.806], [8.269, 1.681, 21.968], [7.674, 1.324, 12.87], [4.433, 6.929, 21.482], [0.967, 10.362, 17.83], [9.648, 8.682, 23.441], [10.442, 5.309, 15.817], [3.271, 3.368, 17.968], [4.389, 5.184, 23.442], [6.831, 5.179, 23.492], [4.427, 3.437, 21.482], [7.207, 5.164, 18.152], [5.686, 6.93, 23.067], [7.015, 8.468, 18.003], [3.021, 5.182, 21.966], [9.974, 3.519, 19.422], [9.907, 6.952, 19.181], [4.549, 6.771, 19.422], [7.152, 3.431, 21.678], [10.939, 6.93, 23.063], [8.804, 3.533, 17.722], [6.07, 8.709, 16.165], [8.56, 1.698, 19.785], [5.856, 5.162, 19.674], [9.678, 3.429, 21.484], [4.278, 7.464, 15.982], [2.281, 1.497, 17.902], [8.269, 5.181, 21.967], [4.747, 10.388, 19.458], [9.681, 10.429, 21.483], [1.582, 5.181, 23.489], [0.483, 5.155, 18.902], [9.961, 10.504, 19.257], [1.582, 1.68, 23.495], [6.838, 8.682, 23.493], [7.155, 10.43, 21.675], [5.682, 3.431, 23.065], [9.225, 2.521, 15.198], [8.536, 8.873, 19.52], [7.157, 6.932, 21.681], [5.689, 10.429, 23.066], [1.905, 10.431, 21.679], [4.432, 10.427, 21.484], [3.267, 8.64, 19.9], [9.682, 6.932, 21.481], [7.016, 1.357, 16.027], [3.024, 8.682, 21.967], [3.018, 1.681, 21.968], [3.286, 1.545, 19.783], [5.792, 1.706, 19.672], [1.908, 6.932, 21.673], [3.329, 5.188, 19.874], [10.932, 3.429, 23.068], [7.582, 4.844, 15.894], [8.274, 8.681, 21.968], [1.589, 8.679, 23.49], [5.768, 8.504, 19.543], [3.326, 7.122, 17.796], [3.514, 10.188, 17.87], [0.529, 7.476, 17.42], [9.198, 4.096, 16.032], [5.12, 6.107, 14.958], [6.324, 4.976, 14.759], [5.843, 6.693, 17.69], [2.081, 4.853, 16.84], [6.176, 4.286, 13.209], [8.887, 2.315, 13.508], [10.418, 8.1, 14.496], [2.385, 2.408, 15.107], [1.217, 2.595, 16.484], [8.728, 0.899, 15.854], [8.395, 6.891, 17.842], [0.54, 7.017, 15.663], [8.882, 0.412, 17.533], [2.894, 4.068, 15.145], [6.249, 10.44, 18.026], [3.742, 9.176, 15.153], [5.12, 10.63, 15.6]]}, "run_times": ["melt and quench of 2 cells with the learned potential PET-MAD, 64 runs (165 atoms): 2,062 to 5,563 s each on 4 vCPUs (AMD EPYC, Intel Xeon).", "r²SCAN relaxation, 128 runs (165 atoms): 349 to 7,947 s each on 16 vCPUs (AMD EPYC, Intel Xeon).", "HSE06 single point, 4 runs (165 atoms): 695 to 924 s each on 16 vCPUs (AMD EPYC)."]}